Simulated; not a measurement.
{"formula": "Ce4RhBr5", "space_group": "C2/m", "property": "plasma frequency and Fermi velocity", "method": {"name": "r²SCAN+U (U = 1 eV on Ce)", "program": "The DFT code and BoltzTraP2 26.3.1", "known_error": "In our tests on 28 metals, its plasma frequencies missed the measured ones by 13% in the median and were mostly too high, most of all in the magnets Fe and FeSn, at 1.7 and 2.6 times the measured."}, "notes": ["BoltzTraP2 interpolated the bands from 1453 irreducible k-points. The sums over the Fermi surface are at 300 K, without spin–orbit coupling. The plasma frequency is Drude's, unscreened. All electrons are taken to have one mean free path λ, which isn't calculated. Correlations that make electrons heavier are left out.", "These figures depend on the U, and this method can leave a real Mott insulator metallic.", "These are the figures of the magnetic order that is given, and can change much with that order.", "Where Ce's 4f states lie at the Fermi level, their correlation can make the real velocity and plasma frequency far lower.", "The remaining notes are on the crystal's structure and ground state.", "r²SCAN+U can choose the wrong magnetic order, or give one to a crystal that really has none."], "caution": "The crystal's structure or ground state is in some doubt; see the notes after the results.", "values": {"plasma_frequency_eV": 1.51, "rms_fermi_velocity_1e5_m_per_s": 3.2, "resistivity_times_mean_free_path_1e-16_ohm_m2": 78.1, "lowest_plasma_frequency_eV": 0.77, "highest_plasma_frequency_eV": 2.3, "resistivity_times_mean_free_path_along_best_axis_1e-16_ohm_m2": 39.2, "resistivity_times_mean_free_path_along_worst_axis_1e-16_ohm_m2": 210, "spin_polarisation_of_current_percent": -32}, "structure": {"cell": {"a": 18.615, "b": 3.999, "c": 8.788, "beta": 100.17}, "sites": [["Ce", "4i", 0.1696, 0, 0.0572], ["Ce", "4i", 0.4964, 0, 0.7806], ["Rh", "2a", 0, 0, 0], ["Br", "2c", 0, 0, 0.5], ["Br", "4i", 0.3326, 0, 0.6803], ["Br", "4i", 0.337, 0, 0.2143]], "relaxed_in": "r²SCAN+U (U = 1 eV on Ce)", "starting_structure": "a calculated one from the Alexandria database"}, "ground_state": {"method": "r²SCAN+U", "program": "dft", "energy_above_hull_meV_per_atom": 29, "magnetic_order": "ferrimagnetic"}, "notes_on_the_results": {"notes": ["The plasma frequency is 2.30 eV along b, 0.97 at 23° from [10−1] and 0.77 at 17° from [101], with a root mean square of 1.51.", "The resistivity times λ is 39.2 × 10⁻¹⁶ Ω m² along b, 123 along [10−1] and 210 at 23° from the normal to the ab plane, with a harmonic mean of 78.1.", "The mean plasma frequency is 0.88 eV for the majority spin and 1.22 eV for the minority spin, which add in squares. In these sums the two spins have 0.19 and 0.09 states per eV and atom, with root-mean-square velocities of 2.27 and 4.61 × 10⁵ m/s. With one relaxation time, the current's spin polarisation is 32%, in favour of the minority spin.", "The remaining notes are on the crystal's structure and ground state.", "Relaxing the crystal in its magnetic order failed or led to another order, so its structure is not its own minimum.", "The crystal comes out as a metal with its U, which suits insulators: a U favours moments, and an order of charges or orbitals that would open a gap can be missed."]}, "run_times": {"this_property": ["r²SCAN+U single point with band energies, 8 runs (10 atoms, 360 k-points, spin-polarised): from 14 min to 42 min (both of those: bands at 320 k-points) on 16 vCPUs (Intel Xeon), summing to 2.7 h.", "BoltzTraP2, band interpolation and Boltzmann transport, 4 runs (10 atoms, 8 bands): from 3 s (533 irreducible k-points) to 9 s (1,453 irreducible k-points) on 4 vCPUs, summing to 20 s.", "Together these used 44 vCPU-hours."]}}